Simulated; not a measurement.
{"material": "amorphous Be₀.₆Zr₀.₄O₁.₄ on 4H-SiC", "family": "amorphous insulators on GaN and silicon carbide", "design": {"channel": "4H-SiC", "host": "Be", "guest": "Zr", "share": 0.4, "nitrogen": 0}, "what": "one periodic stack of amorphous Be₀.₆Zr₀.₄O₁.₄ and 4H-SiC(0001), with two interfaces", "formula": "Be27Zr18C120H24O75Si120", "method": "Quenched from the melt with the learned potential PET-MAD, and partly relaxed in r²SCAN with the channel's inner planes held. The barriers use this stack's line-up, HSE06 edges for the channel, and dielectric-dependent PBE0 edges for the vibrating glass. The channel is two mirrored halves, whose backs are capped with hydrogen and face each other across a gap.", "check_against_measurements": {"summary": "Barriers for holes were compared with 18 photoemission values from three groups, mostly of simple oxides on GaN. A change of insulator within one group's values was 0.63 eV off, against 1.03 eV for predicting no change, but among the metal oxides alone it was hardly better than predicting no change. Barriers for electrons failed the same check (1.6 eV off, no better than no change), and oxynitrides, the interface's own dipole and the other properties are unchecked.", "properties": {"barrier for holes": {"bar": "missed, with an error in a change of 0.63 eV, where 0.5 was allowed and predicting no change gives 1.03", "least_change_taken_as_resolved": "0.65 eV"}}, "failed": {"barrier for electrons": "an error in a change of 1.63 eV, against a bar of 0.50 and 1.60 for predicting no change"}}, "known_limit": "Against 12 measured cases on GaN and SiC, ten of this method's conduction edges were within about 0.8 eV, as often high as low. MgO's was about 3 eV too low, and that of an oxide of Al and Ti 1.5 eV too high. So a change in the barrier for electrons between insulators was no better than predicting none.", "caveats": ["By our own rule, a cell is partly crystallised if its cations' strongest Bragg peak is over half a perfect crystal's. Glassy ones have 0.15 to 0.4 of it, and some lie between.", "The hybrid's gaps of these glasses can miss those of real films by about 2 eV either way. Silica's is 9.9 eV against a measured 8.9 (Afanas'ev and Stesmans, 2000), and MgO's barriers on GaN are 2.3 eV for holes and 0.1 for electrons, against a measured 1.2 and 2.8 (Supardan and colleagues, 2019)."], "quench_ps": 14.4, "partly_crystallised": false, "strongest_bragg_peak_of_the_cations": 0.159, "barriers_ev": {"electrons": 0.837, "holes": 2.474}, "r2scan_gap_at_one_k_point_ev": 2.918, "largest_force_left_ev_angstrom": 0.044, "structure_from_learned_potential": {"lattice_angstrom": [[9.228, 5.328, 0.0], [-9.228, 5.328, 0.0], [0.0, 0.0, 44.013]], "sites_fractional": [["Si", 0.0021, 0.5021, 0.6214], ["Si", 0.1686, 0.8365, 0.622], ["Si", 0.9972, 0.0009, 0.6246], ["Si", 0.1645, 0.3327, 0.6245], ["Si", 0.3378, 0.6702, 0.6233], ["Si", 0.338, 0.1684, 0.6252], ["Si", 0.5021, 0.5012, 0.624], ["Si", 0.6705, 0.8353, 0.621], ["Si", 0.5019, 0.0001, 0.6227], ["Si", 0.667, 0.3387, 0.6211], ["Si", 0.8337, 0.6678, 0.6216], ["Si", 0.8309, 0.1689, 0.6213], ["C", 0.1699, 0.6686, 0.6084], ["C", 0.3363, 0.0024, 0.6089], ["C", 0.1684, 0.1667, 0.6108], ["C", 0.3335, 0.5004, 0.6103], ["C", 0.5023, 0.8346, 0.6083], ["C", 0.4991, 0.3345, 0.6083], ["C", 0.6672, 0.6676, 0.6078], ["C", 0.8344, 0.0035, 0.6078], ["C", 0.6648, 0.1691, 0.6081], ["C", 0.8357, 0.5021, 0.6076], ["C", 0.0004, 0.8357, 0.6089], ["C", 0.0004, 0.3343, 0.6081], ["Si", 0.1674, 0.6668, 0.5655], ["Si", 0.334, 0.0009, 0.5658], ["Si", 0.1672, 0.1666, 0.5667], ["Si", 0.3332, 0.4997, 0.5664], ["Si", 0.5, 0.8334, 0.5653], ["Si", 0.4992, 0.3332, 0.5656], ["Si", 0.6665, 0.6665, 0.5653], ["Si", 0.8339, 0.0007, 0.5653], ["Si", 0.6659, 0.1669, 0.5652], ["Si", 0.8337, 0.5002, 0.565], ["Si", 0.9999, 0.8341, 0.5658], ["Si", 0.0003, 0.3334, 0.5654], ["C", 0.1667, 0.5, 0.5513], ["C", 0.3333, 0.8333, 0.5513], ["C", 0.1667, 1.0, 0.5513], ["C", 0.3333, 0.3333, 0.5513], ["C", 0.5, 0.6667, 0.5513], ["C", 0.5, 0.1667, 0.5513], ["C", 0.6667, 0.5, 0.5513], ["C", 0.8333, 0.8333, 0.5513], ["C", 0.6667, 1.0, 0.5513], ["C", 0.8333, 0.3333, 0.5513], ["C", 0.0, 0.6667, 0.5513], ["C", 0.0, 0.1667, 0.5513], ["Si", 0.1667, 0.5, 0.5082], ["Si", 0.3333, 0.8333, 0.5082], ["Si", 0.1667, 1.0, 0.5082], ["Si", 0.3333, 0.3333, 0.5082], ["Si", 0.5, 0.6667, 0.5082], ["Si", 0.5, 0.1667, 0.5082], ["Si", 0.6667, 0.5, 0.5082], ["Si", 0.8333, 0.8333, 0.5082], ["Si", 0.6667, 1.0, 0.5082], ["Si", 0.8333, 0.3333, 0.5082], ["Si", 0.0, 0.6667, 0.5082], ["Si", 0.0, 0.1667, 0.5082], ["C", 0.1667, 0.6667, 0.4939], ["C", 0.3333, 0.0, 0.4939], ["C", 0.1667, 0.1667, 0.4939], ["C", 0.3333, 0.5, 0.4939], ["C", 0.5, 0.8333, 0.4939], ["C", 0.5, 0.3333, 0.4939], ["C", 0.6667, 0.6667, 0.4939], ["C", 0.8333, 0.0, 0.4939], ["C", 0.6667, 0.1667, 0.4939], ["C", 0.8333, 0.5, 0.4939], ["C", 0.0, 0.8333, 0.4939], ["C", 0.0, 0.3333, 0.4939], ["Si", 0.1667, 0.6667, 0.451], ["Si", 0.3333, 0.0, 0.451], ["Si", 0.1667, 0.1667, 0.451], ["Si", 0.3333, 0.5, 0.451], ["Si", 0.5, 0.8333, 0.451], ["Si", 0.5, 0.3333, 0.451], ["Si", 0.6667, 0.6667, 0.451], ["Si", 0.8333, 0.0, 0.451], ["Si", 0.6667, 0.1667, 0.451], ["Si", 0.8333, 0.5, 0.451], ["Si", 0.0, 0.8333, 0.451], ["Si", 0.0, 0.3333, 0.451], ["C", 1.0, 0.5, 0.4368], ["C", 0.1667, 0.8333, 0.4368], ["C", 0.0, 0.0, 0.4368], ["C", 0.1667, 0.3333, 0.4368], ["C", 0.3333, 0.6667, 0.4368], ["C", 0.3333, 0.1667, 0.4368], ["C", 0.5, 0.5, 0.4368], ["C", 0.6667, 0.8333, 0.4368], ["C", 0.5, 1.0, 0.4368], ["C", 0.6667, 0.3333, 0.4368], ["C", 0.8333, 0.6667, 0.4368], ["C", 0.8333, 0.1667, 0.4368], ["Si", 1.0, 0.5, 0.3938], ["Si", 0.1667, 0.8333, 0.3938], ["Si", 0.0, 0.0, 0.3938], ["Si", 0.1667, 0.3333, 0.3938], ["Si", 0.3333, 0.6667, 0.3938], ["Si", 0.3333, 0.1667, 0.3938], ["Si", 0.5, 0.5, 0.3938], ["Si", 0.6667, 0.8333, 0.3938], ["Si", 0.5, 1.0, 0.3938], ["Si", 0.6667, 0.3333, 0.3938], ["Si", 0.8333, 0.6667, 0.3938], ["Si", 0.8333, 0.1667, 0.3938], ["C", 0.1667, 0.6667, 0.3795], ["C", 0.3333, 0.0, 0.3795], ["C", 0.1667, 0.1667, 0.3795], ["C", 0.3333, 0.5, 0.3795], ["C", 0.5, 0.8333, 0.3795], ["C", 0.5, 0.3333, 0.3795], ["C", 0.6667, 0.6667, 0.3795], ["C", 0.8333, 0.0, 0.3795], ["C", 0.6667, 0.1667, 0.3795], ["C", 0.8333, 0.5, 0.3795], ["C", 0.0, 0.8333, 0.3795], ["C", 0.0, 0.3333, 0.3795], ["H", 0.1667, 0.6667, 0.3552], ["H", 0.3333, 0.0, 0.3552], ["H", 0.1667, 0.1667, 0.3552], ["H", 0.3333, 0.5, 0.3552], ["H", 0.5, 0.8333, 0.3552], ["H", 0.5, 0.3333, 0.3552], ["H", 0.6667, 0.6667, 0.3552], ["H", 0.8333, 0.0, 0.3552], ["H", 0.6667, 0.1667, 0.3552], ["H", 0.8333, 0.5, 0.3552], ["H", 0.0, 0.8333, 0.3552], ["H", 0.0, 0.3333, 0.3552], ["Si", 0.9954, 0.494, 0.9981], ["Si", 0.1595, 0.8336, 0.0018], ["Si", 0.9911, 0.9951, 0.9981], ["Si", 0.1623, 0.3342, 0.0005], ["Si", 0.331, 0.6627, 1.0], ["Si", 0.3313, 0.1672, 0.9999], ["Si", 0.5029, 0.5045, 0.9987], ["Si", 0.6638, 0.8355, 0.0001], ["Si", 0.4895, 0.9951, 0.0028], ["Si", 0.6662, 0.3344, 0.9996], ["Si", 0.8343, 0.667, 0.9982], ["Si", 0.8322, 0.1671, 0.0023], ["C", 0.164, 0.665, 0.0126], ["C", 0.3273, 0.0006, 0.0163], ["C", 0.1614, 0.1645, 0.0124], ["C", 0.3332, 0.4984, 0.0141], ["C", 0.4956, 0.8302, 0.0148], ["C", 0.4981, 0.3352, 0.0132], ["C", 0.6677, 0.6691, 0.0135], ["C", 0.8297, 0.9986, 0.0145], ["C", 0.6615, 0.1643, 0.014], ["C", 0.833, 0.5006, 0.0137], ["C", 0.9943, 0.8328, 0.0148], ["C", 0.9979, 0.3331, 0.0159], ["Si", 0.166, 0.6658, 0.0566], ["Si", 0.3321, 0.0004, 0.0581], ["Si", 0.1653, 0.1657, 0.0564], ["Si", 0.3336, 0.4997, 0.0571], ["Si", 0.4992, 0.8323, 0.0576], ["Si", 0.4997, 0.3341, 0.0567], ["Si", 0.6673, 0.6671, 0.0567], ["Si", 0.8331, 0.9993, 0.0573], ["Si", 0.6659, 0.1667, 0.0573], ["Si", 0.8337, 0.5005, 0.0566], ["Si", 0.9985, 0.8332, 0.0572], ["Si", 0.9999, 0.3338, 0.0577], ["C", 0.1667, 0.5, 0.0714], ["C", 0.3333, 0.8333, 0.0714], ["C", 0.1667, 1.0, 0.0714], ["C", 0.3333, 0.3333, 0.0714], ["C", 0.5, 0.6667, 0.0714], ["C", 0.5, 0.1667, 0.0714], ["C", 0.6667, 0.5, 0.0714], ["C", 0.8333, 0.8333, 0.0714], ["C", 0.6667, 1.0, 0.0714], ["C", 0.8333, 0.3333, 0.0714], ["C", 0.0, 0.6667, 0.0714], ["C", 0.0, 0.1667, 0.0714], ["Si", 0.1667, 0.5, 0.1144], ["Si", 0.3333, 0.8333, 0.1144], ["Si", 0.1667, 1.0, 0.1144], ["Si", 0.3333, 0.3333, 0.1144], ["Si", 0.5, 0.6667, 0.1144], ["Si", 0.5, 0.1667, 0.1144], ["Si", 0.6667, 0.5, 0.1144], ["Si", 0.8333, 0.8333, 0.1144], ["Si", 0.6667, 1.0, 0.1144], ["Si", 0.8333, 0.3333, 0.1144], ["Si", 0.0, 0.6667, 0.1144], ["Si", 0.0, 0.1667, 0.1144], ["C", 0.1667, 0.6667, 0.1287], ["C", 0.3333, 0.0, 0.1287], ["C", 0.1667, 0.1667, 0.1287], ["C", 0.3333, 0.5, 0.1287], ["C", 0.5, 0.8333, 0.1287], ["C", 0.5, 0.3333, 0.1287], ["C", 0.6667, 0.6667, 0.1287], ["C", 0.8333, 0.0, 0.1287], ["C", 0.6667, 0.1667, 0.1287], ["C", 0.8333, 0.5, 0.1287], ["C", 0.0, 0.8333, 0.1287], ["C", 0.0, 0.3333, 0.1287], ["Si", 0.1667, 0.6667, 0.1716], ["Si", 0.3333, 0.0, 0.1716], ["Si", 0.1667, 0.1667, 0.1716], ["Si", 0.3333, 0.5, 0.1716], ["Si", 0.5, 0.8333, 0.1716], ["Si", 0.5, 0.3333, 0.1716], ["Si", 0.6667, 0.6667, 0.1716], ["Si", 0.8333, 0.0, 0.1716], ["Si", 0.6667, 0.1667, 0.1716], ["Si", 0.8333, 0.5, 0.1716], ["Si", 0.0, 0.8333, 0.1716], ["Si", 0.0, 0.3333, 0.1716], ["C", 1.0, 0.5, 0.1858], ["C", 0.1667, 0.8333, 0.1858], ["C", 0.0, 0.0, 0.1858], ["C", 0.1667, 0.3333, 0.1858], ["C", 0.3333, 0.6667, 0.1858], ["C", 0.3333, 0.1667, 0.1858], ["C", 0.5, 0.5, 0.1858], ["C", 0.6667, 0.8333, 0.1858], ["C", 0.5, 1.0, 0.1858], ["C", 0.6667, 0.3333, 0.1858], ["C", 0.8333, 0.6667, 0.1858], ["C", 0.8333, 0.1667, 0.1858], ["Si", 1.0, 0.5, 0.2288], ["Si", 0.1667, 0.8333, 0.2288], ["Si", 0.0, 0.0, 0.2288], ["Si", 0.1667, 0.3333, 0.2288], ["Si", 0.3333, 0.6667, 0.2288], ["Si", 0.3333, 0.1667, 0.2288], ["Si", 0.5, 0.5, 0.2288], ["Si", 0.6667, 0.8333, 0.2288], ["Si", 0.5, 1.0, 0.2288], ["Si", 0.6667, 0.3333, 0.2288], ["Si", 0.8333, 0.6667, 0.2288], ["Si", 0.8333, 0.1667, 0.2288], ["C", 0.1667, 0.6667, 0.2432], ["C", 0.3333, 0.0, 0.2432], ["C", 0.1667, 0.1667, 0.2432], ["C", 0.3333, 0.5, 0.2432], ["C", 0.5, 0.8333, 0.2432], ["C", 0.5, 0.3333, 0.2432], ["C", 0.6667, 0.6667, 0.2432], ["C", 0.8333, 0.0, 0.2432], ["C", 0.6667, 0.1667, 0.2432], ["C", 0.8333, 0.5, 0.2432], ["C", 0.0, 0.8333, 0.2432], ["C", 0.0, 0.3333, 0.2432], ["H", 0.1667, 0.6667, 0.2675], ["H", 0.3333, 0.0, 0.2675], ["H", 0.1667, 0.1667, 0.2675], ["H", 0.3333, 0.5, 0.2675], ["H", 0.5, 0.8333, 0.2675], ["H", 0.5, 0.3333, 0.2675], ["H", 0.6667, 0.6667, 0.2675], ["H", 0.8333, 0.0, 0.2675], ["H", 0.6667, 0.1667, 0.2675], ["H", 0.8333, 0.5, 0.2675], ["H", 0.0, 0.8333, 0.2675], ["H", 0.0, 0.3333, 0.2675], ["O", 0.8151, 0.6471, 0.6584], ["Zr", 0.5435, 0.8351, 0.6934], ["O", 0.3706, 0.1915, 0.7956], ["O", 0.258, 0.4063, 0.7452], ["O", 0.8496, 0.1741, 0.9656], ["O", 0.3388, 0.0094, 0.9188], ["Be", 0.1768, 0.8075, 0.8371], ["O", 0.2746, 0.7896, 0.7783], ["O", 0.8202, 0.9526, 0.886], ["O", 0.9665, 0.9714, 0.9607], ["Be", 0.3917, 0.1751, 0.9279], ["O", 0.7741, 0.6733, 0.7986], ["Be", 0.7643, 0.0086, 0.8569], ["O", 0.3409, 0.7989, 0.7158], ["O", 0.7854, 0.1611, 0.8547], ["Be", 0.8677, 0.6378, 0.6895], ["Be", 0.6552, 0.5014, 0.6726], ["O", 0.5178, 0.0012, 0.6605], ["Be", 0.519, 0.6773, 0.9498], ["Be", 0.1067, 0.7153, 0.7839], ["Be", 0.2192, 0.1751, 0.7963], ["O", 0.7831, 0.9572, 0.7751], ["O", 0.9598, 0.2483, 0.9161], ["O", 0.3504, 0.6896, 0.6612], ["O", 0.874, 0.4776, 0.8253], ["O", 0.0098, 0.5052, 0.6594], ["O", 0.5215, 0.5028, 0.6604], ["O", 0.4438, 0.1483, 0.7168], ["O", 0.985, 0.5677, 0.7686], ["Be", 0.299, 0.9869, 0.9542], ["O", 0.4898, 0.3167, 0.9147], ["O", 0.9931, 0.4672, 0.9619], ["O", 0.3579, 0.1682, 0.662], ["O", 0.1024, 0.1719, 0.8771], ["Zr", 0.0758, 0.4322, 0.7572], ["O", 0.493, 0.7145, 0.9159], ["Zr", 0.4508, 0.8781, 0.9271], ["Be", 0.633, 0.918, 0.7952], ["Be", 0.0454, 0.8168, 0.7307], ["O", 0.7889, 0.2708, 0.7132], ["O", 0.1521, 0.8542, 0.9649], ["O", 0.5668, 0.4946, 0.7594], ["Be", 0.2025, 0.8812, 0.8988], ["O", 0.4433, 0.9701, 0.9666], ["Zr", 0.6696, 0.4689, 0.9286], ["O", 0.346, 0.6488, 0.962], ["O", 0.7267, 0.5293, 0.7068], ["O", 0.4617, 0.6292, 0.8621], ["Be", 0.9819, 0.3223, 0.9496], ["Be", 0.7286, 0.5587, 0.8706], ["O", 0.0069, 0.7018, 0.7071], ["Be", 0.8912, 0.6487, 0.8237], ["Zr", 0.6074, 0.6731, 0.8286], ["Zr", 0.9803, 0.3232, 0.6865], ["O", 0.5846, 0.0193, 0.7757], ["O", 0.2663, 0.7244, 0.8367], ["Be", 0.1012, 0.3042, 0.8945], ["Be", 0.5445, 0.6463, 0.8927], ["O", 0.7839, 0.4587, 0.89], ["O", 0.893, 0.2889, 0.7773], ["Be", 0.1779, 0.0641, 0.7431], ["Zr", 0.4389, 0.5811, 0.7599], ["O", 0.1739, 0.898, 0.8637], ["Be", 0.2684, 0.4297, 0.8096], ["Zr", 0.8696, 0.3638, 0.8627], ["Zr", 0.9243, 0.9034, 0.7903], ["Zr", 0.2677, 0.6097, 0.8765], ["Be", 0.3209, 0.7098, 0.8032], ["O", 0.2343, 0.4565, 0.91], ["O", 0.1811, 0.2728, 0.8168], ["O", 0.8516, 0.6779, 0.9609], ["Zr", 0.7817, 0.5692, 0.7507], ["O", 0.1534, 0.3494, 0.9635], ["O", 0.1417, 0.3295, 0.6615], ["O", 0.1057, 0.0775, 0.772], ["O", 0.3324, 0.1468, 0.9627], ["Zr", 0.1779, 0.689, 0.6865], ["O", 0.6462, 0.8374, 0.9624], ["Be", 0.8571, 0.4104, 0.7914], ["O", 0.5793, 0.0127, 0.7192], ["O", 0.0064, 0.2364, 0.7281], ["Zr", 0.5453, 0.3756, 0.8011], ["O", 0.6957, 0.8948, 0.8304], ["O", 0.6626, 0.6128, 0.8975], ["O", 0.9169, 0.7919, 0.7502], ["O", 0.1958, 0.9318, 0.7402], ["O", 0.8204, 0.1773, 0.6585], ["O", 0.2099, 0.1622, 0.7158], ["O", 0.8509, 0.7105, 0.8539], ["O", 0.6668, 0.3543, 0.6589], ["Zr", 0.8224, 0.0374, 0.9281], ["O", 0.0964, 0.5057, 0.714], ["Be", 0.2495, 0.4863, 0.9439], ["Be", 0.8307, 0.9506, 0.677], ["O", 0.6697, 0.3444, 0.9632], ["O", 0.2308, 0.5339, 0.792], ["O", 0.0433, 0.8588, 0.9131], ["O", 0.9716, 0.9923, 0.6611], ["O", 0.7113, 0.384, 0.777], ["Be", 0.9963, 0.8327, 0.9477], ["Be", 0.1659, 0.2649, 0.7276], ["Be", 0.326, 0.16, 0.6959], ["O", 0.0083, 0.0089, 0.8302], ["O", 0.4988, 0.7461, 0.7943], ["O", 0.1729, 0.8327, 0.6587], ["O", 0.6135, 0.4778, 0.842], ["O", 0.0798, 0.4288, 0.8655], ["O", 0.7762, 0.9709, 0.7079], ["Be", 0.0971, 0.1698, 0.8429], ["O", 0.5204, 0.5332, 0.9611], ["O", 0.5314, 0.6989, 0.7243], ["Zr", 0.7734, 0.1009, 0.7442], ["O", 0.6411, 0.0267, 0.9151], ["Zr", 0.9907, 0.9149, 0.8735], ["Zr", 0.4007, 0.9586, 0.7481], ["Zr", 0.6029, 0.1822, 0.6885], ["O", 0.4344, 0.4913, 0.8059], ["O", 0.6808, 0.8442, 0.6586], ["O", 0.0534, 0.7677, 0.8112], ["O", 0.2615, 0.7609, 0.9019]]}, "structure_after_r2scan": {"lattice_angstrom": [[9.228, 5.328, 0.0], [-9.228, 5.328, 0.0], [0.0, 0.0, 44.013]], "sites_fractional": [["Si", 0.0031, 0.5019, 0.6215], ["Si", 0.1691, 0.8359, 0.6221], ["Si", 0.9984, 0.0006, 0.6242], ["Si", 0.166, 0.3323, 0.6241], ["Si", 0.3391, 0.6698, 0.6231], ["Si", 0.3381, 0.1677, 0.6251], ["Si", 0.5037, 0.501, 0.624], ["Si", 0.6714, 0.8348, 0.6208], ["Si", 0.503, 0.0, 0.6226], ["Si", 0.6674, 0.3379, 0.621], ["Si", 0.835, 0.6676, 0.6215], ["Si", 0.832, 0.1693, 0.6213], ["C", 0.1706, 0.6684, 0.6084], ["C", 0.3367, 0.0017, 0.609], ["C", 0.169, 0.1666, 0.6105], ["C", 0.3349, 0.5003, 0.6103], ["C", 0.5033, 0.8345, 0.6083], ["C", 0.4997, 0.3341, 0.6082], ["C", 0.6685, 0.6675, 0.6078], ["C", 0.8351, 0.0036, 0.6078], ["C", 0.6657, 0.169, 0.6081], ["C", 0.8366, 0.5017, 0.6077], ["C", 0.0015, 0.8354, 0.6088], ["C", 0.0015, 0.3344, 0.6081], ["Si", 0.1675, 0.6667, 0.5655], ["Si", 0.3341, 0.0007, 0.5659], ["Si", 0.1673, 0.1665, 0.5666], ["Si", 0.3335, 0.4997, 0.5663], ["Si", 0.5002, 0.8334, 0.5653], ["Si", 0.4992, 0.3331, 0.5657], ["Si", 0.6667, 0.6665, 0.5653], ["Si", 0.834, 0.0008, 0.5653], ["Si", 0.6659, 0.1669, 0.5652], ["Si", 0.8339, 0.5002, 0.565], ["Si", 0.0001, 0.8339, 0.5657], ["Si", 0.0004, 0.3334, 0.5653], ["C", 0.1667, 0.5, 0.5513], ["C", 0.3333, 0.8333, 0.5513], ["C", 0.1667, 1.0, 0.5513], ["C", 0.3333, 0.3333, 0.5513], ["C", 0.5, 0.6667, 0.5513], ["C", 0.5, 0.1667, 0.5513], ["C", 0.6667, 0.5, 0.5513], ["C", 0.8333, 0.8333, 0.5513], ["C", 0.6667, 1.0, 0.5513], ["C", 0.8333, 0.3333, 0.5513], ["C", 0.0, 0.6667, 0.5513], ["C", 0.0, 0.1667, 0.5513], ["Si", 0.1667, 0.5, 0.5082], ["Si", 0.3333, 0.8333, 0.5082], ["Si", 0.1667, 1.0, 0.5082], ["Si", 0.3333, 0.3333, 0.5082], ["Si", 0.5, 0.6667, 0.5082], ["Si", 0.5, 0.1667, 0.5082], ["Si", 0.6667, 0.5, 0.5082], ["Si", 0.8333, 0.8333, 0.5082], ["Si", 0.6667, 1.0, 0.5082], ["Si", 0.8333, 0.3333, 0.5082], ["Si", 0.0, 0.6667, 0.5082], ["Si", 0.0, 0.1667, 0.5082], ["C", 0.1667, 0.6667, 0.4939], ["C", 0.3333, 0.0, 0.4939], ["C", 0.1667, 0.1667, 0.4939], ["C", 0.3333, 0.5, 0.4939], ["C", 0.5, 0.8333, 0.4939], ["C", 0.5, 0.3333, 0.4939], ["C", 0.6667, 0.6667, 0.4939], ["C", 0.8333, 0.0, 0.4939], ["C", 0.6667, 0.1667, 0.4939], ["C", 0.8333, 0.5, 0.4939], ["C", 0.0, 0.8333, 0.4939], ["C", 0.0, 0.3333, 0.4939], ["Si", 0.1667, 0.6667, 0.451], ["Si", 0.3333, 0.0, 0.451], ["Si", 0.1667, 0.1667, 0.451], ["Si", 0.3333, 0.5, 0.451], ["Si", 0.5, 0.8333, 0.451], ["Si", 0.5, 0.3333, 0.451], ["Si", 0.6667, 0.6667, 0.451], ["Si", 0.8333, 0.0, 0.451], ["Si", 0.6667, 0.1667, 0.451], ["Si", 0.8333, 0.5, 0.451], ["Si", 0.0, 0.8333, 0.451], ["Si", 0.0, 0.3333, 0.451], ["C", 1.0, 0.5, 0.4368], ["C", 0.1667, 0.8333, 0.4368], ["C", 0.0, 0.0, 0.4368], ["C", 0.1667, 0.3333, 0.4368], ["C", 0.3333, 0.6667, 0.4368], ["C", 0.3333, 0.1667, 0.4368], ["C", 0.5, 0.5, 0.4368], ["C", 0.6667, 0.8333, 0.4368], ["C", 0.5, 1.0, 0.4368], ["C", 0.6667, 0.3333, 0.4368], ["C", 0.8333, 0.6667, 0.4368], ["C", 0.8333, 0.1667, 0.4368], ["Si", 1.0, 0.5, 0.3938], ["Si", 0.1667, 0.8333, 0.3938], ["Si", 0.0, 0.0, 0.3938], ["Si", 0.1667, 0.3333, 0.3938], ["Si", 0.3333, 0.6667, 0.3938], ["Si", 0.3333, 0.1667, 0.3938], ["Si", 0.5, 0.5, 0.3938], ["Si", 0.6667, 0.8333, 0.3938], ["Si", 0.5, 1.0, 0.3938], ["Si", 0.6667, 0.3333, 0.3938], ["Si", 0.8333, 0.6667, 0.3938], ["Si", 0.8333, 0.1667, 0.3938], ["C", 0.1667, 0.6667, 0.3795], ["C", 0.3333, 0.0, 0.3795], ["C", 0.1667, 0.1667, 0.3795], ["C", 0.3333, 0.5, 0.3795], ["C", 0.5, 0.8333, 0.3795], ["C", 0.5, 0.3333, 0.3795], ["C", 0.6667, 0.6667, 0.3795], ["C", 0.8333, 0.0, 0.3795], ["C", 0.6667, 0.1667, 0.3795], ["C", 0.8333, 0.5, 0.3795], ["C", 0.0, 0.8333, 0.3795], ["C", 0.0, 0.3333, 0.3795], ["H", 0.1667, 0.6667, 0.3552], ["H", 0.3333, 0.0, 0.3552], ["H", 0.1667, 0.1667, 0.3552], ["H", 0.3333, 0.5, 0.3552], ["H", 0.5, 0.8333, 0.3552], ["H", 0.5, 0.3333, 0.3552], ["H", 0.6667, 0.6667, 0.3552], ["H", 0.8333, 0.0, 0.3552], ["H", 0.6667, 0.1667, 0.3552], ["H", 0.8333, 0.5, 0.3552], ["H", 0.0, 0.8333, 0.3552], ["H", 0.0, 0.3333, 0.3552], ["Si", 0.9958, 0.4924, 0.9978], ["Si", 0.161, 0.8322, 0.002], ["Si", 0.9924, 0.994, 0.9981], ["Si", 0.1635, 0.3333, 0.0006], ["Si", 0.3321, 0.6619, 1.0], ["Si", 0.3322, 0.1657, 0.9997], ["Si", 0.5035, 0.5029, 0.9988], ["Si", 0.6644, 0.8343, 0.0002], ["Si", 0.4913, 0.9945, 0.003], ["Si", 0.6666, 0.3327, 0.9997], ["Si", 0.8351, 0.6656, 0.9983], ["Si", 0.8331, 0.1657, 0.002], ["C", 0.1645, 0.6636, 0.0125], ["C", 0.3285, 0.9996, 0.0161], ["C", 0.1627, 0.1636, 0.0122], ["C", 0.334, 0.4977, 0.0141], ["C", 0.4966, 0.8295, 0.0148], ["C", 0.4987, 0.3337, 0.0131], ["C", 0.6685, 0.6681, 0.0134], ["C", 0.8307, 0.9977, 0.0144], ["C", 0.663, 0.1634, 0.0139], ["C", 0.8334, 0.4991, 0.0135], ["C", 0.9955, 0.8318, 0.0147], ["C", 0.9985, 0.3319, 0.0157], ["Si", 0.166, 0.6654, 0.0566], ["Si", 0.3321, 0.0002, 0.0581], ["Si", 0.1655, 0.1655, 0.0564], ["Si", 0.3337, 0.4995, 0.0571], ["Si", 0.4992, 0.832, 0.0576], ["Si", 0.4996, 0.3338, 0.0567], ["Si", 0.6674, 0.6669, 0.0567], ["Si", 0.8331, 0.9991, 0.0572], ["Si", 0.6662, 0.1665, 0.0572], ["Si", 0.8338, 0.5002, 0.0565], ["Si", 0.9986, 0.833, 0.0572], ["Si", 0.9998, 0.3335, 0.0576], ["C", 0.1667, 0.5, 0.0714], ["C", 0.3333, 0.8333, 0.0714], ["C", 0.1667, 1.0, 0.0714], ["C", 0.3333, 0.3333, 0.0714], ["C", 0.5, 0.6667, 0.0714], ["C", 0.5, 0.1667, 0.0714], ["C", 0.6667, 0.5, 0.0714], ["C", 0.8333, 0.8333, 0.0714], ["C", 0.6667, 1.0, 0.0714], ["C", 0.8333, 0.3333, 0.0714], ["C", 0.0, 0.6667, 0.0714], ["C", 0.0, 0.1667, 0.0714], ["Si", 0.1667, 0.5, 0.1144], ["Si", 0.3333, 0.8333, 0.1144], ["Si", 0.1667, 1.0, 0.1144], ["Si", 0.3333, 0.3333, 0.1144], ["Si", 0.5, 0.6667, 0.1144], ["Si", 0.5, 0.1667, 0.1144], ["Si", 0.6667, 0.5, 0.1144], ["Si", 0.8333, 0.8333, 0.1144], ["Si", 0.6667, 1.0, 0.1144], ["Si", 0.8333, 0.3333, 0.1144], ["Si", 0.0, 0.6667, 0.1144], ["Si", 0.0, 0.1667, 0.1144], ["C", 0.1667, 0.6667, 0.1287], ["C", 0.3333, 0.0, 0.1287], ["C", 0.1667, 0.1667, 0.1287], ["C", 0.3333, 0.5, 0.1287], ["C", 0.5, 0.8333, 0.1287], ["C", 0.5, 0.3333, 0.1287], ["C", 0.6667, 0.6667, 0.1287], ["C", 0.8333, 0.0, 0.1287], ["C", 0.6667, 0.1667, 0.1287], ["C", 0.8333, 0.5, 0.1287], ["C", 0.0, 0.8333, 0.1287], ["C", 0.0, 0.3333, 0.1287], ["Si", 0.1667, 0.6667, 0.1716], ["Si", 0.3333, 0.0, 0.1716], ["Si", 0.1667, 0.1667, 0.1716], ["Si", 0.3333, 0.5, 0.1716], ["Si", 0.5, 0.8333, 0.1716], ["Si", 0.5, 0.3333, 0.1716], ["Si", 0.6667, 0.6667, 0.1716], ["Si", 0.8333, 0.0, 0.1716], ["Si", 0.6667, 0.1667, 0.1716], ["Si", 0.8333, 0.5, 0.1716], ["Si", 0.0, 0.8333, 0.1716], ["Si", 0.0, 0.3333, 0.1716], ["C", 1.0, 0.5, 0.1858], ["C", 0.1667, 0.8333, 0.1858], ["C", 0.0, 0.0, 0.1858], ["C", 0.1667, 0.3333, 0.1858], ["C", 0.3333, 0.6667, 0.1858], ["C", 0.3333, 0.1667, 0.1858], ["C", 0.5, 0.5, 0.1858], ["C", 0.6667, 0.8333, 0.1858], ["C", 0.5, 1.0, 0.1858], ["C", 0.6667, 0.3333, 0.1858], ["C", 0.8333, 0.6667, 0.1858], ["C", 0.8333, 0.1667, 0.1858], ["Si", 1.0, 0.5, 0.2288], ["Si", 0.1667, 0.8333, 0.2288], ["Si", 0.0, 0.0, 0.2288], ["Si", 0.1667, 0.3333, 0.2288], ["Si", 0.3333, 0.6667, 0.2288], ["Si", 0.3333, 0.1667, 0.2288], ["Si", 0.5, 0.5, 0.2288], ["Si", 0.6667, 0.8333, 0.2288], ["Si", 0.5, 1.0, 0.2288], ["Si", 0.6667, 0.3333, 0.2288], ["Si", 0.8333, 0.6667, 0.2288], ["Si", 0.8333, 0.1667, 0.2288], ["C", 0.1667, 0.6667, 0.2432], ["C", 0.3333, 0.0, 0.2432], ["C", 0.1667, 0.1667, 0.2432], ["C", 0.3333, 0.5, 0.2432], ["C", 0.5, 0.8333, 0.2432], ["C", 0.5, 0.3333, 0.2432], ["C", 0.6667, 0.6667, 0.2432], ["C", 0.8333, 0.0, 0.2432], ["C", 0.6667, 0.1667, 0.2432], ["C", 0.8333, 0.5, 0.2432], ["C", 0.0, 0.8333, 0.2432], ["C", 0.0, 0.3333, 0.2432], ["H", 0.1667, 0.6667, 0.2675], ["H", 0.3333, 0.0, 0.2675], ["H", 0.1667, 0.1667, 0.2675], ["H", 0.3333, 0.5, 0.2675], ["H", 0.5, 0.8333, 0.2675], ["H", 0.5, 0.3333, 0.2675], ["H", 0.6667, 0.6667, 0.2675], ["H", 0.8333, 0.0, 0.2675], ["H", 0.6667, 0.1667, 0.2675], ["H", 0.8333, 0.5, 0.2675], ["H", 0.0, 0.8333, 0.2675], ["H", 0.0, 0.3333, 0.2675], ["O", 0.8182, 0.6468, 0.6584], ["Zr", 0.5473, 0.8349, 0.6932], ["O", 0.3828, 0.1859, 0.7938], ["O", 0.2687, 0.4031, 0.7449], ["O", 0.8526, 0.1715, 0.9651], ["O", 0.3443, 0.0066, 0.919], ["Be", 0.1895, 0.8035, 0.8376], ["O", 0.2861, 0.7835, 0.7781], ["O", 0.8337, 0.9505, 0.8862], ["O", 0.9677, 0.9687, 0.9605], ["Be", 0.3943, 0.1715, 0.928], ["O", 0.7859, 0.6676, 0.7991], ["Be", 0.7849, 0.0054, 0.8562], ["O", 0.347, 0.8034, 0.7149], ["O", 0.8022, 0.1565, 0.8539], ["Be", 0.8727, 0.6361, 0.6893], ["Be", 0.6584, 0.5011, 0.6724], ["O", 0.5213, 0.0013, 0.6605], ["Be", 0.5231, 0.6743, 0.9499], ["Be", 0.1187, 0.7113, 0.7844], ["Be", 0.2304, 0.1685, 0.7974], ["O", 0.7948, 0.9544, 0.7736], ["O", 0.9705, 0.2445, 0.9164], ["O", 0.3518, 0.6887, 0.661], ["O", 0.8774, 0.4695, 0.8248], ["O", 0.0124, 0.505, 0.6596], ["O", 0.5248, 0.5038, 0.6604], ["O", 0.4497, 0.1456, 0.7162], ["O", 0.9971, 0.5651, 0.769], ["Be", 0.304, 0.9845, 0.9544], ["O", 0.4928, 0.3125, 0.9141], ["O", 0.9935, 0.4647, 0.9615], ["O", 0.3568, 0.1669, 0.6618], ["O", 0.1214, 0.1699, 0.8792], ["Zr", 0.0879, 0.4311, 0.7571], ["O", 0.4981, 0.7085, 0.9157], ["Zr", 0.4585, 0.8747, 0.928], ["Be", 0.6468, 0.9128, 0.7938], ["Be", 0.0529, 0.8166, 0.7317], ["O", 0.7965, 0.2706, 0.7134], ["O", 0.1555, 0.8529, 0.9649], ["O", 0.5813, 0.4956, 0.7591], ["Be", 0.2107, 0.8758, 0.8995], ["O", 0.4473, 0.9694, 0.9667], ["Zr", 0.6737, 0.4623, 0.9285], ["O", 0.3497, 0.6491, 0.9618], ["O", 0.7319, 0.5272, 0.7065], ["O", 0.4714, 0.6251, 0.8619], ["Be", 0.9863, 0.3202, 0.9499], ["Be", 0.7359, 0.5499, 0.8707], ["O", 0.0096, 0.7001, 0.708], ["Be", 0.9011, 0.6413, 0.8236], ["Zr", 0.6186, 0.6657, 0.8291], ["Zr", 0.9864, 0.3237, 0.6863], ["O", 0.5956, 0.0134, 0.7756], ["O", 0.2849, 0.7272, 0.8367], ["Be", 0.1183, 0.2909, 0.8987], ["Be", 0.5506, 0.6399, 0.8928], ["O", 0.7889, 0.4503, 0.89], ["O", 0.9049, 0.2872, 0.7769], ["Be", 0.1862, 0.0618, 0.7446], ["Zr", 0.4499, 0.5775, 0.7599], ["O", 0.183, 0.8908, 0.8644], ["Be", 0.284, 0.4261, 0.8101], ["Zr", 0.8786, 0.3586, 0.8626], ["Zr", 0.9302, 0.9007, 0.7923], ["Zr", 0.278, 0.6087, 0.8767], ["Be", 0.3356, 0.7077, 0.8033], ["O", 0.2429, 0.4511, 0.91], ["O", 0.2007, 0.2701, 0.8187], ["O", 0.854, 0.6757, 0.9609], ["Zr", 0.7946, 0.5687, 0.7502], ["O", 0.1563, 0.3496, 0.9635], ["O", 0.1444, 0.3286, 0.6611], ["O", 0.1136, 0.0746, 0.7735], ["O", 0.3338, 0.1442, 0.9625], ["Zr", 0.182, 0.689, 0.6865], ["O", 0.647, 0.8353, 0.9623], ["Be", 0.8675, 0.4072, 0.7908], ["O", 0.5874, 0.0137, 0.7193], ["O", 0.0161, 0.2369, 0.7276], ["Zr", 0.5583, 0.3699, 0.8008], ["O", 0.7252, 0.8912, 0.829], ["O", 0.6702, 0.6079, 0.897], ["O", 0.9268, 0.7917, 0.7518], ["O", 0.2038, 0.9292, 0.7414], ["O", 0.8226, 0.1802, 0.6586], ["O", 0.2146, 0.1556, 0.7165], ["O", 0.8603, 0.7017, 0.8541], ["O", 0.6683, 0.3529, 0.6589], ["Zr", 0.831, 0.0329, 0.9287], ["O", 0.1057, 0.5063, 0.7142], ["Be", 0.2566, 0.4859, 0.9441], ["Be", 0.8335, 0.9461, 0.6766], ["O", 0.6695, 0.3392, 0.9632], ["O", 0.2461, 0.5299, 0.7922], ["O", 0.0491, 0.8509, 0.9136], ["O", 0.9745, 0.9923, 0.6606], ["O", 0.7227, 0.3807, 0.7756], ["Be", 0.0005, 0.8275, 0.9482], ["Be", 0.174, 0.2625, 0.7271], ["Be", 0.3299, 0.1554, 0.6958], ["O", 0.0292, 0.0076, 0.8316], ["O", 0.5136, 0.7434, 0.7949], ["O", 0.1717, 0.8299, 0.6589], ["O", 0.6227, 0.471, 0.8421], ["O", 0.0893, 0.4444, 0.8638], ["O", 0.7813, 0.9689, 0.7074], ["Be", 0.119, 0.1675, 0.8451], ["O", 0.521, 0.5298, 0.9611], ["O", 0.5328, 0.6993, 0.7244], ["Zr", 0.7821, 0.0988, 0.744], ["O", 0.648, 0.0195, 0.915], ["Zr", 0.997, 0.9026, 0.8739], ["Zr", 0.4097, 0.9574, 0.7483], ["Zr", 0.6116, 0.1827, 0.6884], ["O", 0.4494, 0.4871, 0.8054], ["O", 0.6829, 0.8429, 0.6584], ["O", 0.0654, 0.7609, 0.8121], ["O", 0.2699, 0.7573, 0.9025]]}, "definitions": "The barrier for holes is the channel's valence edge less the insulator's, and that for electrons is the insulator's conduction edge less the channel's. By our own rule, the glass's valence edge passes over one filled level for every 20 anions, which in oxides usually puts it 0.2 to 0.7 eV under the highest, and with nitrogen can put it further. Its conduction edge passes over up to as many empty levels that are spread over fewer than ten atoms.", "run_times": ["r²SCAN and HSE06 on the channel's crystal (8 atoms): 8 s on 16 vCPUs (Intel Xeon).", "melt, quench and vibrations of the glass with PET-MAD, 6 runs (120 atoms): 2,564 to 3,360 s each on 4 vCPUs (AMD EPYC).", "r²SCAN relaxation of the glass in the DFT code, 6 runs (120 atoms): 174 to 343 s each on 16 vCPUs (AMD EPYC, Intel Xeon).", "levels of the glass in the DFT code, once with HSE06 and twice with dielectric-dependent PBE0, 6 runs (120 atoms): 174 to 747 s each on 16 vCPUs (AMD EPYC, Intel Xeon).", "melt and quench of the insulator on the channel with PET-MAD, 10 runs (288 atoms): 1,456 to 3,113 s each on 16 vCPUs (AMD EPYC).", "r²SCAN relaxation of the stack in the DFT code, 10 runs (384 atoms): 166 to 256 s each on 16 vCPUs (AMD EPYC, Intel Xeon)."]}